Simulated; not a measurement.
{"formula": "LiTiO(PO4)", "space_group": "Pnma", "property": "orbital make-up of the electronic states", "method": {"name": "r²SCAN, with Löwdin's projections of the states", "program": "our DFT code", "known_error": "In our tests on 61 crystals, our DFT code and VASP agreed within 0.05 eV on a centre and 1 point on a share nine times in ten, but another choice of orbitals often changes a share by 10 to 60% of itself, and typically moves a centre by 0.1 eV, or by 0.3 for an early metal's d and 0.7 for a metal's p."}, "notes": ["Our DFT code projects the states on free atoms' orbitals, made orthogonal by Löwdin's method, and our own script averages over energy, so counts and shares are approximate.", "A shell's centre is the mean energy of the middle 80% of its filled states, over all its element's atoms, and its marks are the means around their 10% and 90% points. Its count includes its share of the bonds, so a formally empty shell has one too.", "What a shell has below the lowest energy that is counted, as in the 2s bands of N, O and F, is left out, so its count can be short.", "Energies are from the valence-band top, and states are counted down to −12 eV. A shell may have gaps between its marks, so its centre is a mean and needn't be a level. Weight in a distant band can pull a mark far out, and the centre too.", "The shares of the highest filled and the lowest empty state are means over any states that are degenerate with them. Those within 0.3 eV can differ, since a flatter band nearby can outweigh that state.", "The rest of the states lies in shells that aren't named, such as most elements' outer s, or in no orbital, as between the atoms. Most metals' empty p shells aren't projected on, so their neighbours' counts and shares take in part of that weight.", "The remaining notes are on the crystal's structure and ground state.", "In a wide-gap oxide of Ti, V, Nb, Ta, Mo or W, the gap in r²SCAN is typically 0 to 15% below the measured edge of absorption, by our tests."], "structure": {"cell": {"a": 7.377, "b": 6.385, "c": 7.244}, "sites": [["Li", "4a", 0, 0, 0], ["Ti", "4c", 0.1654, 0.25, 0.2796], ["P", "4c", 0.374, 0.25, 0.8714], ["O", "4c", 0.0489, 0.25, 0.5141], ["O", "4c", 0.206, 0.25, 0.9984], ["O", "4c", 0.3889, 0.25, 0.3456], ["O", "8d", 0.1282, 0.5563, 0.2464]], "relaxed_in": "r²SCAN", "starting_structure": "a measured one from the Crystallography Open Database"}, "values": {"filled_shells": {"Ti 3d": {"electrons_per_atom": 2.0, "centre_eV": -3.03, "lower_mark_eV": -6.1, "upper_mark_eV": -1.1}, "P 3p": {"electrons_per_atom": 1.0, "centre_eV": -5.25, "lower_mark_eV": -6.0, "upper_mark_eV": -2.6}, "O 2p": {"electrons_per_atom": 5.0, "centre_eV": -2.63, "lower_mark_eV": -6.0, "upper_mark_eV": -0.6}}, "shares_within_0.3_eV_of_the_valence_band_top_percent": {"O 2p": 97, "Ti 3d": 1, "the rest": 1}, "shares_within_0.3_eV_of_the_conduction_band_bottom_percent": {"Ti 3d": 86, "O 2p": 9, "P 3p": 2, "the rest": 3}, "shares_of_the_highest_filled_state_percent": {"O 2p": 98, "Ti 3d": 1, "the rest": 1}, "shares_of_the_lowest_empty_state_percent": {"Ti 3d": 88, "O 2p": 5, "P 3p": 4, "the rest": 3}}, "ground_state": {"method": "r²SCAN", "program": "our DFT code", "energy_above_hull_meV_per_atom": 0, "magnetic_order": "none"}, "run_times": {"this_property": ["Our DFT code, r²SCAN single point with density of states (32 atoms, 4×4×4 k-mesh, 576-point k-mesh for the density of states): 44 s on 16 vCPUs (AMD EPYC)."]}}